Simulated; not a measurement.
{"formula": "SrNb6O16", "space_group": "Amm2", "property": "surface energy and band edges", "of": {"face": "(0 1 0)", "terminations": ["half a plane of O, with O at 0.21 Å beneath it as cut", "half a plane of O, with SrNb2O4 at 1.29 Å beneath it as cut"]}, "method": {"name": "r²SCAN on a slab", "program": "dft"}, "notes": ["The cut leaves half of one plane on each side, and a face that ends in a whole plane can have very different values.", "The cut breaks 8.7 Nb–O (2.02 to 2.14 Å) and 5.2 Sr–O (2.66 to 2.73 Å) bonds per nm², for the two new faces together.", "The slab's two sides differ, so its energy and stress are their means, and any pair of numbers is in the order of the terminations.", "The slab is bare and stoichiometric. A learned potential (PET-OMat) chose its cut.", "The remaining notes are on the crystal's structure and ground state.", "The gap in r²SCAN is typically 20 to 30% too narrow, by our tests."], "caution": "Some of these results are doubtful; see the notes after them.", "structure": {"cell": {"a": 3.862, "b": 10.361, "c": 14.839}, "sites": [["Sr", "2a", 0, 0, -0.0005], ["Nb", "2b", 0.5, 0, 0.1914], ["Nb", "2b", 0.5, 0, 0.4051], ["Nb", "4e", 0.5, 0.1817, 0.8368], ["Nb", "4e", 0.5, 0.1868, 0.5837], ["O", "2a", 0, 0, 0.1747], ["O", "2a", 0, 0, 0.396], ["O", "2b", 0.5, 0, 0.5417], ["O", "2b", 0.5, 0, 0.8864], ["O", "4d", 0, 0.1716, 0.86], ["O", "4d", 0, 0.186, 0.5861], ["O", "4e", 0.5, 0.1242, 0.2879], ["O", "4e", 0.5, 0.1277, 0.0844], ["O", "4e", 0.5, 0.1483, 0.7145], ["O", "4e", 0.5, 0.1926, 0.4451]], "relaxed_in": "r²SCAN", "starting_structure": "a calculated one from the Materials Project", "slab": {"atoms": 69, "thickness_A": 15.5, "surface_cell": {"a": 3.86, "b": 14.84, "gamma": 90.0}}}, "values": {"mean_surface_energy_J_per_m2": null, "ionisation_energy_eV": null, "electron_affinity_eV": null}, "ground_state": {"method": "r²SCAN", "program": "dft", "energy_above_hull_meV_per_atom": 19, "magnetic_order": "none"}, "notes_on_the_results": {"notes": ["As cut, the slab has an electric field inside, from a polar cut or from charge that passes between its sides, and it wasn't relaxed. Another termination of this face needn't have one. Such a field tilts a slab's levels, and makes its energy depend on its thickness. So its figures are unreliable, and none is given as a value."], "on_the_method": {"known_error": "None applies, since it gives no value."}}, "run_times": {"this_property": ["The learned potential PET-OMat, first guess at the structure, which DFT may not use (23 atoms): 14 s on 4 vCPUs (AMD EPYC).", "The learned potential PET-OMat, screening and relaxations of candidate slabs, 5 runs (at most 128 atoms): from 1.8 min (1 face) to 8.6 min (12 faces) on 16 vCPUs, summing to 21 min.", "r²SCAN single point, 24 runs: from 47 s (46 atoms, 12 k-points, cell with vacuum) to 2.2 h (138 atoms, 42 k-points, cell with vacuum) on 16 vCPUs, summing to 6.1 h.", "r²SCAN single point, 7 runs: from 11 s (23 atoms, 54 k-points) to 50 s (46 atoms, 4 k-points, cell with vacuum) on 4 vCPUs (AMD EPYC), summing to 2.8 min.", "r²SCAN relaxation in a fixed cell, 4 runs (cell with vacuum): from 2.9 min (46 atoms, 10 k-points, 6 steps) to 40 min (115 atoms, 5 k-points, 29 steps) on 16 vCPUs (AMD EPYC), summing to 57 min.", "r²SCAN single point with band energies, 2 runs (12 k-points, bands at 21 k-points, cell with vacuum): 3.8 min (69 atoms) and 15 min (115 atoms) on 16 vCPUs (AMD EPYC).", "r²SCAN single point with band energies, 2 runs (23 atoms, bands at 1 k-point): 20 s (32 k-points) and 27 s (54 k-points) on 4 vCPUs (AMD EPYC).", "HSE06 single point with band energies (23 atoms, 54 k-points, bands at 4 k-points): 98 s on 16 vCPUs (AMD EPYC).", "HSE06 single point (46 atoms, 4 k-points, cell with vacuum): 7.5 min on 16 vCPUs (AMD EPYC).", "Together these used 126 vCPU-hours.", "These runs were for 8 cuts of its faces together."]}}